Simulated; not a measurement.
{"formula": "Sc4GaGeO", "space_group": "Cmcm", "property": "orbital make-up of the electronic states", "method": {"name": "r²SCAN, with Löwdin's projections of the states", "program": "our DFT code", "known_error": "In our tests on 61 crystals, our DFT code and VASP agreed within 0.05 eV on a centre and 1 point on a share nine times in ten, but another choice of orbitals often changes a share by 10 to 60% of itself, and typically moves a centre by 0.1 eV, or by 0.3 for an early metal's d and 0.7 for a metal's p."}, "notes": ["Our DFT code projects the states on free atoms' orbitals, made orthogonal by Löwdin's method, and our own script averages over energy, so counts and shares are approximate.", "A shell's centre is the mean energy of the middle 80% of its filled states, over all its element's atoms, and its marks are the means around their 10% and 90% points. Its count includes its share of the bonds, so a formally empty shell has one too.", "What a shell has below the lowest energy that is counted, as in the 2s bands of N, O and F, is left out, so its count can be short.", "Energies are from the Fermi level, and states are counted down to −12 eV, or −17 for Ga 4s and Ge 4s. A shell may have gaps between its marks, so its centre is a mean and needn't be a level. Weight in a distant band can pull a mark far out, and the centre too.", "Densities of states are of both spins, and are converged to about 5%, except beside narrow peaks and in dips. Those at the Fermi level are averaged over about 0.1 eV, so beside a steep edge they take in its tail.", "The rest of the states lies in shells that aren't named, such as most elements' outer s, or in no orbital, as between the atoms. Most metals' empty p shells aren't projected on, so their neighbours' counts and shares take in part of that weight.", "The d shell of Sc is wide enough to take in part of the neighbours' states, so its weight in the filled states and at the Fermi level can be too high."], "caution": "The crystal's structure or ground state is in some doubt; see the notes after the results.", "structure": {"cell": {"a": 5.904, "b": 14.685, "c": 5.904}, "sites": [["Sc", "4c", 0, 0.0793, 0.25], ["Sc", "4c", 0, 0.4204, 0.25], ["Sc", "8d", 0.25, 0.25, 0], ["Ga", "4c", 0, 0.6116, 0.25], ["Ge", "4c", 0, 0.8879, 0.25], ["O", "4c", 0, 0.2522, 0.25]], "relaxed_in": "r²SCAN", "starting_structure": "a calculated one from the Alexandria database"}, "values": {"filled_shells": {"Sc 3d": {"electrons_per_atom": 1.7, "centre_eV": -2.3, "lower_mark_eV": -7.1, "upper_mark_eV": -0.3}, "Ga 4s": {"electrons_per_atom": 1.3, "centre_eV": -6.49, "lower_mark_eV": -7.3, "upper_mark_eV": -4.6}, "Ga 4p": {"electrons_per_atom": 2.9, "centre_eV": -1.76, "lower_mark_eV": -3.6, "upper_mark_eV": -0.8}, "Ge 4s": {"electrons_per_atom": 1.4, "centre_eV": -8.79, "lower_mark_eV": -9.2, "upper_mark_eV": -6.5}, "Ge 4p": {"electrons_per_atom": 3.4, "centre_eV": -2.5, "lower_mark_eV": -3.6, "upper_mark_eV": -1.3}, "O 2p": {"electrons_per_atom": 4.9, "centre_eV": -6.94, "lower_mark_eV": -7.7, "upper_mark_eV": -6.1}}, "states_at_the_fermi_level_per_eV_per_atom": 0.61, "mean_states_per_eV_per_atom_in_ranges_from_the_fermi_level": {"−1.5 to 0 eV": 0.51, "−0.3 to 0 eV": 0.49, "0 to 0.3 eV": 0.6, "0 to 1.5 eV": 0.82}, "shares_at_the_fermi_level_percent": {"Sc 3d": 88, "Ga 4p": 4, "Ge 4p": 2, "O 2p": 1, "the rest": 5}, "states_at_the_fermi_level_per_eV_per_atom_of_its_element": {"Sc 3d": 0.94, "Ga 4s": 0.011, "Ga 4p": 0.16, "Ge 4s": 0.007, "Ge 4p": 0.08, "O 2p": 0.023}}, "ground_state": {"method": "r²SCAN", "program": "our DFT code", "energy_above_hull_meV_per_atom": 74, "magnetic_order": "ferromagnetic"}, "notes_on_the_results": {"notes": ["Within 1.5 eV of the Fermi level the density of states, per eV and atom and averaged over about 0.1 eV, is highest (1.14) at −1.40 eV. It stays above half of that from −1.68 to −1.18 eV, which reaches beyond those 1.5 eV. Within 1.5 eV of the Fermi level it is lowest (0.12) at −0.40 eV.", "The remaining notes are on the crystal's structure and ground state.", "DFT often gives a metal weak moments that the real one lacks, so this one's may not be real."]}, "run_times": {"this_property": ["Our DFT code, r²SCAN single point with density of states (14 atoms, 294 k-points, 1,584-point k-mesh for the density of states, spin-polarised): 78 s on 16 vCPUs (AMD EPYC)."]}}